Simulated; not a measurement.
{"material": "amorphous SiO₂/largely crystalline HfO₂ with an oxide layer of 75% Nb and 25% Mg", "family": "dipole layers between amorphous silica and largely crystalline hafnia", "design": {"dopant": "Mg", "codopant": "Nb", "share": 75}, "added_cations_1e14_per_cm2": {"Mg": 1.81, "Nb": 5.44}, "method": "Learned potentials made this structure. NEP89 quenched the two films, and PET-MAD relaxed them, and then, with every mass set to 25 u, melted the middle of the stack at 5000 K, held it at 3200 K for 4.5 ps, cooled it to 1400 K in 9 ps and then to 100 K, and relaxed it. r²SCAN at 500 eV (PAW, Γ point, dipole correction) then relaxed it for up to 12 steps, towards 0.12 eV/Å. Atoms tagged 0 stayed where the potentials put them, and those tagged 2 moved as one body. The undoped stacks' and crystalline oxides' values were calculated beforehand in the DFT code, with the same PAW files. A threshold shift is the vacuum step of a blank, which is the same stack with a layer of HfO₂, less this stack's.", "check_against_measurements": "This method missed its check: for six elements, differences between mean shifts were 0.32 V off, where 0.25 was allowed and predicting no change gives 0.44. That supports a large change's direction, and not its size. The other quantities are unchecked. No measured shift was compared for Nb.", "limits": "There is no silicon channel, gate metal or fixed charge, and the layer was put at the interface by hand. The potentials have no explicit long-range electrostatics. PET-MAD's energies favour large dipoles more than r²SCAN's do, so it probably exaggerates differences between layers. The slab's free faces can set its gap. The melt's height is fixed by an assumed volume for each oxide, which the added thickness mostly repeats.", "note": "This is one small glass. Its step scatters from glass to glass by 0.6 to 1.2 V, depending on the layer, so only the mean of many is a prediction. A state's shares are as the DFT code divides it among the atoms, and another division would give other shares.", "zero_of_the_shifts": "The blank only adds HfO₂ to HfO₂, which should shift nothing, yet its vacuum step lies 0.26 ± 0.05 V from that of the stack with no layer, for an unknown cause. So the zero of these shifts is unsure by about that much, and those from the blank were mostly more negative than the measured ones. This layer's mean shift is negative from the blank and positive from the stack with no layer, so the calculation doesn't show which way it moves a threshold.", "threshold_shift_of_all_cells_V": {"mean": -0.23, "standard_error": 0.07, "cells": 128, "mean_from_the_stack_with_no_layer": 0.035}, "r2SCAN": {"vacuum_step_hafnia_less_silica_eV": 0.179, "slab_gap_eV": 2.528, "highest_filled_state_shares": {"O": 0.95, "Si": 0.0, "Hf": 0.05, "Nb": 0.0, "Mg": 0.0}, "lowest_empty_state_shares": {"O": 0.32, "Si": 0.01, "Hf": 0.04, "Nb": 0.63, "Mg": 0.0}, "threshold_shift_V": -1.456, "largest_force_left_eV_per_angstrom": 0.286, "dopants": {"Mg": {"effective_coordination_number": 4.35, "oxygen_bond_angstrom": 2.033, "share_of_its_oxygens_on_Si": 0.88, "share_of_its_oxygens_on_Hf": 0.62}, "Nb": {"effective_coordination_number": 4.65, "oxygen_bond_angstrom": 1.928, "share_of_its_oxygens_on_Si": 0.26, "share_of_its_oxygens_on_Hf": 0.81}}, "Si_O_Si_bridges": 37, "oxygens_on_one_Si": 22, "O_O_bonds": 0}, "structure_from_the_learned_potentials": {"cell_angstrom": [10.5, 10.5, 29.0], "elements": "O O O O O O Si O Si Si Si O O O O O Si Si Si O O O O O O Si Si Si O O O Si O O O O Si O O O O Si O O O O Si Si O O Si Si O O Si O O O O O Si Si Si Si O O O Si O O O Si O O Hf O O Hf Hf Hf O O O Hf O O O O Hf O O O Hf O O Hf O O O O Hf O Hf O O Hf O O O O O O Hf Hf Hf O Hf Hf O O O Hf Hf O Hf O O O Hf O Hf O O O O O O O O Hf Hf O O Hf O Nb O O O O O O O Mg O Nb O O O O O O O Mg Nb Nb Nb Nb O", "tags": "0100011001001011101011011001110111101000011011110111000011000001101010102222111211211221221221212221112212222111221111111222111212112121212222111111111111111111111111111", "positions_angstrom": [[2.609, 7.785, 8.082], [1.877, 2.022, 19.081], [5.663, 5.964, 8.299], [4.306, 8.141, 6.134], [8.296, 1.01, 5.971], [5.794, 8.803, 15.723], [1.094, 6.067, 13.37], [8.242, 5.737, 7.294], [5.286, 4.387, 8.233], [10.105, 8.572, 12.478], [10.488, 8.053, 6.248], [6.395, 3.799, 7.224], [0.303, 2.721, 16.624], [2.153, 3.563, 5.514], [5.145, 3.794, 9.737], [1.149, 9.688, 9.402], [9.416, 3.544, 16.676], [8.825, 5.439, 5.808], [1.269, 8.119, 8.917], [3.838, 4.085, 7.571], [5.857, 2.356, 11.829], [7.861, 2.965, 9.82], [0.274, 1.742, 5.804], [6.872, 3.399, 14.034], [7.492, 0.921, 13.086], [6.728, 1.001, 6.301], [0.624, 3.317, 6.048], [4.678, 2.631, 10.774], [8.076, 6.906, 9.36], [0.751, 7.726, 13.318], [6.477, 1.127, 7.929], [5.548, 0.323, 9.109], [1.408, 0.323, 17.325], [6.852, 7.614, 11.389], [6.664, 10.373, 10.186], [6.797, 8.0, 7.318], [0.883, 3.536, 9.191], [1.538, 8.068, 5.73], [9.853, 0.628, 7.998], [2.889, 5.972, 6.059], [6.051, 10.086, 5.877], [8.761, 3.741, 10.832], [1.182, 1.93, 9.415], [4.785, 4.361, 5.154], [3.831, 6.269, 10.336], [2.09, 4.486, 9.663], [2.302, 5.831, 10.544], [0.293, 0.571, 9.409], [9.567, 6.902, 5.51], [10.175, 4.074, 10.117], [6.936, 9.363, 16.746], [8.17, 6.813, 10.935], [9.976, 4.324, 5.478], [4.895, 9.647, 8.199], [7.15, 6.618, 8.111], [6.222, 2.207, 5.317], [9.66, 0.672, 10.575], [1.293, 7.049, 10.109], [7.487, 4.775, 5.045], [0.604, 3.731, 7.602], [3.409, 4.463, 6.037], [5.507, 8.925, 6.88], [6.265, 3.812, 5.603], [6.339, 2.05, 13.351], [8.316, 9.223, 15.946], [0.049, 7.833, 7.9], [0.626, 9.903, 12.399], [2.859, 7.511, 6.499], [8.124, 5.228, 11.408], [9.984, 9.557, 5.899], [9.538, 7.551, 11.363], [9.77, 0.587, 6.392], [8.856, 3.597, 21.941], [1.863, 8.848, 21.948], [7.106, 10.262, 22.426], [3.606, 1.202, 23.955], [3.728, 4.517, 20.169], [2.338, 8.48, 17.051], [5.562, 3.618, 19.86], [5.358, 2.349, 23.529], [5.203, 1.635, 19.205], [3.179, 8.983, 14.964], [3.612, 8.893, 23.906], [9.563, 0.999, 12.837], [7.472, 6.474, 14.165], [1.859, 6.126, 22.138], [7.109, 6.453, 23.95], [1.524, 8.65, 18.778], [7.108, 5.012, 22.425], [1.859, 3.598, 21.944], [2.455, 3.98, 17.601], [5.361, 3.595, 21.942], [3.607, 10.261, 22.43], [9.24, 4.491, 15.42], [8.858, 8.846, 21.944], [4.847, 7.313, 11.657], [0.109, 6.452, 23.953], [5.356, 0.875, 22.141], [7.108, 1.203, 23.951], [3.141, 0.423, 12.667], [1.933, 3.902, 19.624], [6.299, 0.416, 16.868], [8.857, 2.35, 23.526], [3.609, 3.644, 23.9], [2.747, 6.633, 17.301], [1.86, 7.597, 23.53], [1.858, 0.876, 22.14], [0.107, 1.204, 23.953], [3.61, 6.451, 23.951], [8.95, 7.305, 19.341], [0.558, 8.685, 16.001], [2.476, 0.932, 15.052], [0.108, 10.263, 22.429], [3.608, 5.012, 22.424], [8.908, 5.412, 19.644], [10.437, 10.227, 20.348], [5.269, 10.171, 19.266], [8.397, 4.686, 13.711], [8.188, 2.457, 16.574], [9.26, 10.33, 18.053], [7.018, 4.976, 20.264], [5.359, 7.598, 23.526], [1.858, 2.349, 23.528], [0.107, 8.894, 23.904], [3.179, 5.216, 16.054], [6.832, 8.856, 18.26], [7.057, 10.179, 20.316], [8.858, 0.873, 22.138], [1.69, 10.446, 19.486], [5.356, 8.846, 21.942], [4.4, 0.128, 15.699], [5.605, 3.868, 17.782], [5.359, 6.124, 22.136], [0.272, 4.896, 20.238], [7.106, 8.895, 23.901], [2.023, 5.61, 12.124], [7.108, 3.646, 23.902], [4.009, 9.627, 17.583], [0.105, 3.645, 23.9], [0.108, 5.013, 22.426], [8.859, 7.598, 23.529], [8.859, 6.125, 22.139], [3.111, 8.334, 11.967], [8.717, 9.237, 19.676], [0.91, 2.131, 12.978], [9.999, 10.133, 16.329], [10.185, 5.394, 13.194], [3.422, 2.934, 11.793], [7.407, 2.598, 19.149], [1.949, 5.956, 14.715], [9.925, 0.714, 14.794], [4.964, 6.052, 15.719], [4.011, 1.746, 16.884], [8.06, 1.141, 9.448], [5.495, 8.664, 13.182], [2.396, 9.372, 13.241], [2.734, 3.37, 15.013], [9.256, 4.466, 17.988], [5.146, 1.368, 14.249], [8.821, 9.414, 12.912], [4.893, 6.127, 13.134], [4.465, 1.304, 9.801], [3.555, 10.187, 20.272], [6.975, 9.633, 12.189], [6.602, 2.315, 17.584], [5.811, 7.171, 14.485], [2.628, 2.221, 13.439], [2.154, 2.11, 16.799], [8.973, 3.029, 12.307]]}, "structure_after_r2SCAN": {"cell_angstrom": [10.5, 10.5, 29.0], "elements": "O O O O O O Si O Si Si Si O O O O O Si Si Si O O O O O O Si Si Si O O O Si O O O O Si O O O O Si O O O O Si Si O O Si Si O O Si O O O O O Si Si Si Si O O O Si O O O Si O O Hf O O Hf Hf Hf O O O Hf O O O O Hf O O O Hf O O Hf O O O O Hf O Hf O O Hf O O O O O O Hf Hf Hf O Hf Hf O O O Hf Hf O Hf O O O Hf O Hf O O O O O O O O Hf Hf O O Hf O Nb O O O O O O O Mg O Nb O O O O O O O Mg Nb Nb Nb Nb O", "tags": "0100011001001011101011011001110111101000011011110111000011000001101010102222111211211221221221212221112212222111221111111222111212112121212222111111111111111111111111111", "positions_angstrom": [[2.609, 7.785, 8.082], [1.874, 2.076, 19.05], [5.663, 5.964, 8.299], [4.306, 8.141, 6.134], [8.296, 1.01, 5.971], [5.835, 8.93, 15.64], [1.127, 6.15, 13.368], [8.242, 5.737, 7.294], [5.286, 4.387, 8.233], [10.157, 8.649, 12.435], [10.488, 8.053, 6.248], [6.395, 3.799, 7.224], [0.02, 2.296, 16.798], [2.153, 3.563, 5.514], [5.155, 3.787, 9.732], [1.146, 9.695, 9.386], [9.286, 3.362, 16.597], [8.825, 5.439, 5.808], [1.27, 8.122, 8.919], [3.838, 4.085, 7.571], [5.833, 2.291, 11.802], [7.87, 3.025, 9.801], [0.274, 1.742, 5.804], [6.832, 3.517, 13.907], [7.512, 0.984, 13.064], [6.728, 1.001, 6.301], [0.624, 3.317, 6.048], [4.663, 2.63, 10.768], [8.077, 6.953, 9.344], [0.837, 7.819, 13.26], [6.477, 1.127, 7.929], [5.536, 0.33, 9.108], [1.482, 0.324, 17.354], [6.931, 7.662, 11.421], [6.649, 10.391, 10.187], [6.797, 8.0, 7.318], [0.907, 3.545, 9.19], [1.538, 8.068, 5.73], [9.853, 0.628, 7.998], [2.889, 5.972, 6.059], [6.051, 10.086, 5.877], [8.783, 3.802, 10.808], [1.191, 1.935, 9.404], [4.785, 4.361, 5.154], [3.86, 6.271, 10.363], [2.121, 4.491, 9.656], [2.33, 5.834, 10.547], [0.29, 0.582, 9.396], [9.567, 6.902, 5.51], [10.2, 4.108, 10.092], [6.96, 9.528, 16.679], [8.233, 6.876, 10.916], [9.976, 4.324, 5.478], [4.895, 9.647, 8.199], [7.15, 6.618, 8.111], [6.222, 2.207, 5.317], [9.647, 0.698, 10.54], [1.316, 7.046, 10.1], [7.487, 4.775, 5.045], [0.604, 3.731, 7.602], [3.409, 4.463, 6.037], [5.507, 8.925, 6.88], [6.265, 3.812, 5.603], [6.35, 2.099, 13.335], [8.301, 9.588, 15.829], [0.049, 7.833, 7.9], [0.673, 9.974, 12.322], [2.859, 7.511, 6.499], [8.182, 5.294, 11.381], [9.984, 9.557, 5.899], [9.601, 7.638, 11.299], [9.77, 0.587, 6.392], [8.736, 3.749, 21.812], [1.743, 9.0, 21.819], [6.986, 10.414, 22.297], [3.486, 1.354, 23.826], [3.55, 4.705, 20.054], [2.236, 8.531, 17.015], [5.406, 3.865, 19.736], [5.238, 2.501, 23.4], [5.164, 1.825, 19.135], [3.156, 9.019, 14.88], [3.491, 9.045, 23.777], [9.574, 1.067, 12.789], [7.494, 6.452, 14.315], [1.739, 6.278, 22.009], [6.989, 6.605, 23.821], [1.52, 8.669, 18.777], [6.987, 5.164, 22.296], [1.738, 3.75, 21.815], [2.164, 4.016, 17.518], [5.241, 3.747, 21.813], [3.487, 10.413, 22.3], [9.493, 4.106, 15.196], [8.737, 8.998, 21.815], [4.918, 7.352, 11.631], [-0.011, 6.605, 23.824], [5.236, 1.027, 22.012], [6.988, 1.355, 23.822], [3.199, 0.501, 12.718], [1.783, 3.965, 19.6], [6.154, 0.49, 16.97], [8.737, 2.502, 23.397], [3.489, 3.796, 23.771], [2.636, 6.66, 17.272], [1.74, 7.749, 23.401], [1.738, 1.028, 22.011], [-0.013, 1.356, 23.824], [3.49, 6.603, 23.822], [8.9, 7.324, 19.211], [0.481, 8.904, 15.988], [2.435, 1.001, 15.057], [-0.012, 10.415, 22.3], [3.488, 5.164, 22.295], [8.774, 5.425, 19.432], [10.331, 10.313, 20.245], [5.249, 10.328, 19.118], [8.456, 4.707, 13.711], [7.871, 2.547, 16.418], [9.228, 10.426, 18.021], [6.866, 5.193, 20.135], [5.239, 7.75, 23.397], [1.738, 2.501, 23.399], [-0.013, 9.046, 23.775], [3.172, 5.248, 16.099], [6.868, 8.911, 18.157], [6.984, 10.314, 20.18], [8.738, 1.025, 22.009], [1.634, 10.468, 19.482], [5.236, 8.999, 21.812], [4.348, 0.129, 15.652], [5.162, 4.068, 17.595], [5.239, 6.276, 22.007], [0.111, 4.964, 20.111], [6.985, 9.047, 23.772], [2.011, 5.615, 12.118], [6.988, 3.798, 23.773], [3.954, 9.637, 17.47], [-0.015, 3.797, 23.77], [-0.012, 5.165, 22.297], [8.738, 7.75, 23.4], [8.739, 6.277, 22.009], [3.184, 8.419, 11.836], [8.629, 9.27, 19.583], [0.934, 2.19, 12.898], [10.02, 10.433, 16.33], [10.161, 5.603, 13.219], [3.424, 2.978, 11.779], [7.191, 3.035, 18.859], [2.006, 6.019, 14.691], [9.935, 0.865, 14.674], [4.912, 6.201, 15.721], [3.959, 1.807, 16.877], [8.034, 1.184, 9.47], [5.487, 8.707, 13.147], [2.446, 9.404, 13.141], [2.664, 3.431, 15.02], [9.195, 4.48, 17.759], [5.206, 1.45, 14.32], [8.862, 9.463, 12.875], [4.974, 6.172, 13.107], [4.438, 1.314, 9.772], [3.546, 10.34, 20.146], [6.995, 9.685, 12.214], [6.244, 2.518, 17.413], [5.838, 7.219, 14.499], [2.614, 2.294, 13.442], [2.105, 2.141, 16.835], [9.004, 3.102, 12.275]]}, "run_times": ["melt and quench of 2 cells with the learned potential PET-MAD, 64 runs (169 atoms): 3,470 to 7,090 s each on 4 vCPUs (AMD EPYC, Intel Xeon).", "r²SCAN relaxation, 128 runs (169 atoms): 114 to 1,054 s each on 16 vCPUs (AMD EPYC, Intel Xeon).", "HSE06 single point, 4 runs (169 atoms): 475 to 845 s each on 16 vCPUs (AMD EPYC, Intel Xeon)."]}